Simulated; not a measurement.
{"formula": "CsTlSeO4", "space_group": "I-4", "property": "spin–orbit splittings at the band edges", "method": {"name": "r²SCAN with spin–orbit coupling", "program": "dft", "known_error": "In our tests on 11 semiconductors with no atom heavier than tellurium, r²SCAN's split-off energies were typically 5% under the measured ones (in Carrier and Wei, arXiv:cond-mat/0403409), while its gaps are usually too narrow, and its spin splittings have had only one test against measurement (Sakano et al., arXiv:1205.3005)."}, "notes": ["The bands, and so the gap, were made self-consistent with spin–orbit coupling, with no atom moved.", "The ground state's gap with the coupling is from another run, whose band edges were sought in another way.", "Coordinates of k are in the reciprocal axes of the conventional cell.", "The remaining notes are on the crystal's structure and ground state.", "The gap in r²SCAN+rVV10 is typically 20 to 30% too narrow, by our tests.", "With spin–orbit coupling a gap in r²SCAN+rVV10 is usually too narrow, so it needn't be nearer the real one than the gap without."], "caution": "Some of these results are doubtful; see the notes after them.", "structure": {"cell": {"a": 6.63, "c": 8.646}, "sites": [["Cs", "2a", 0, 0, 0], ["Tl", "2b", 0, 0, 0.5], ["Se", "2c", 0, 0.5, 0.25], ["O", "8g", 0.1232, 0.3353, 0.3578]], "relaxed_in": "r²SCAN+rVV10", "starting_structure": "a calculated one from the Alexandria database"}, "values": {"r²SCAN_gap_without_the_coupling_eV": 4.44, "r²SCAN_gap_with_the_coupling_eV": 4.14, "valence_top_at": "near k = (0.19, 0.29, 0.06)", "conduction_bottom_at": "near k = (0.46, 0.37, 0.5)", "valence_spin_splitting_meV": 8, "conduction_spin_splitting_meV": 450}, "ground_state": {"method": "r²SCAN+rVV10", "program": "dft", "energy_above_hull_meV_per_atom": 107, "magnetic_order": "none"}, "notes_on_the_results": {"notes": ["Without the coupling, the conduction edge at the zone-boundary point k = (0.5, 0, 0.5) has three levels within 1.22 eV. With it, the second pair of levels there lies 881 meV higher than the first, and the third 1.47 eV higher. The closest fit to one threefold level has a split-off energy of 690 meV. That doesn't count as a value, since levels so far apart may be unrelated, and fit by chance.", "Without the coupling, the valence edge isn't a threefold level that lies clear of the other bands, so it gets no split-off energy.", "Spins at the valence edge: the band's two branches lie 7.9 meV apart. The edge is a valley away from the k-points at which time reversal makes them meet, so it has no linear coefficient. Of such points the band comes nearest to the edge at the zone-boundary point k = (0.5, 0, 0.5), 79 meV lower, near which its branches part by 2αk, with α of 0.06 eV Å roughly along [1 2 0], under 0.05 along [1 −1 −3], and next to nothing at right angles to both.", "Spins at the conduction edge: the band's two branches lie 452 meV apart. The edge is a valley away from the k-points at which time reversal makes them meet, so it has no linear coefficient. Of such points the band comes nearest to the edge at the zone-boundary point k = (0.5, 0, 0.5), 102 meV higher, near which its branches part by 2αk, with α of 0.71 eV Å roughly along [1 −3 0], 0.56 roughly along [2 1 −3], and next to nothing at right angles to both."]}, "run_times": {"this_property": ["r²SCAN single point, 2 runs (7 atoms): 10 s (192 k-points) and 11 s (4×4×4 k-mesh) on 4 vCPUs (Intel Xeon).", "r²SCAN single point with band energies, 3 runs (7 atoms, 4×4×4 k-mesh): from 9 s (bands at 38 k-points) to 16 s (bands at 77 k-points) on 4 vCPUs (Intel Xeon), summing to 35 s.", "r²SCAN+SOC single point with band energies (7 atoms, 4×4×4 k-mesh, with a search for the band edges over many further k-points): 12 s on 16 vCPUs (Intel Xeon).", "Together these used 6.9 vCPU-minutes."]}}